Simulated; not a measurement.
{"material": "amorphous As₃₂Te₄₂Se₂₆", "nominal_atomic_percent": {"As": 32.0, "Se": 26.0, "Te": 42.0}, "how_its_cells_were_made": "A learned potential (a NEP) cooled 6 melts of about 100 atoms (starting temperature 1200 K) at 0.7 K/ps, under 0.3 GPa, and another, PET-MAD, annealed them. VASP, in r²SCAN+rVV10 without spin, then relaxed each glass's atoms and volume at 0 K. The melts were cooled under a load, which was chosen to bring six trial glasses near their measured densities. So fast a quench leaves more disorder than a real glass has, and the composition may really crystallise or unmix.", "cells": 5, "density": {"method": "The volume that VASP's r²SCAN+rVV10 gave after the learned potential's quench.", "known_error": "It was about 4% under the measured density in 32 chalcogenide glasses and films.", "g_per_cm3": 5.09}, "thermal_conductivity": {"method": "Calculated by the harmonic theory of Allen and Feldman, in r²SCAN+rVV10 without spin, by our plane-wave PAW DFT code. That relaxed each cell's atoms again at its volume, to 0.003 eV/Å, and found its force constants by perturbation theory, at 300 eV and Γ. They were interpolated to 4×4×4 wavevectors, with the long-ranged forces of the Born charges. Those forces are left out in cells 1, 2 and 3, where the filled and empty levels at that k-point, which may be a defect's, lie within 0.5 eV, and the levels there are smeared by 0.05 eV. A mode's diffusivity sums its couplings to the others by the heat flux, and we gave that sum's delta function a Gaussian's standard deviation of 0.3 to 0.32 meV, which is four spacings of the lower half of the modes. The modes have Bose–Einstein statistics, and the structure is frozen at every temperature. Anharmonicity, the long free paths of sound waves, any electrons' heat and a film's interfaces are left out.", "known_error": "It usually reads low, and it failed its check on changes. For about 35 chalcogenide glasses and films at room temperature, it gave a median of about 0.75 of the measured value, and 0.6 to 1.15 for eight in ten. Most bulk selenides read about 0.7, as did Ge₂Sb₂Te₅, the best-measured film, while one laboratory's films and two Te-rich glasses mostly read high. It followed the changes among bulk Ge–Ga–Se glasses, but among like tellurides it did worse than assuming none. Other temperatures are unchecked, and many such glasses soften or crystallise below 600 K.", "numerical_tests": "In tests on about ten chalcogenide cells, another k-point moved the value at 300 K by up to 4%, and the recommended 500 eV by about 1% at most. Leaving out the Born charges' forces lowered it by 2 to 6%. VASP's force constants, with our own sum, gave 7% more in one cell. Twice the atoms moved GeSe₂'s by −1 ± 3%.", "cautions": ["Some of these results are doubtful; see the notes after them."], "at_300_k_w_per_m_k": 0.131, "its_standard_error_over_the_cells": 0.004, "by_cell_at_300_k_w_per_m_k": {"1": 0.132, "2": 0.142, "3": 0.135, "4": 0.118, "5": 0.128}, "thermal_diffusivity_at_300_k_mm2_per_s": 0.105, "by_temperature_w_per_m_k": {"100 K": 0.123, "150 K": 0.128, "200 K": 0.129, "250 K": 0.13, "300 K": 0.131, "400 K": 0.131, "500 K": 0.132, "600 K": 0.132}, "notes_on_the_results": {"cautions": ["In cells 1 and 5, some interpolated modes away from Γ are imaginary, and are left out."]}}, "minimum_thermal_conductivity": {"method": "Cahill and Pohl's formula, for comparison, with the speeds of sound from Voigt's averages of VASP's r²SCAN+rVV10 elastic constants. For those a learned potential proposed how the ions follow a strain.", "known_error": "It reads high. For about 35 chalcogenides, the value at 300 K was a median 1.3 times the measured one, and 1.1 to 2.1 for eight in ten. Such cells' Young's moduli average about 14% under the measured ones, so the speeds are probably a little low.", "longitudinal_and_transverse_speeds_km_per_s": [2.13, 1.12], "at_300_k_w_per_m_k": 0.24, "at_high_temperature_w_per_m_k": 0.24}, "thermodynamics": {"method": "Our harmonic sums over the same r²SCAN+rVV10 modes of our DFT code, at constant volume.", "known_error": "They weren't checked against measurements. They leave out anharmonicity, expansion, the glass transition and the configurational entropy.", "heat_capacity_j_per_g_k": {"100 K": 0.195, "150 K": 0.223, "200 K": 0.235, "250 K": 0.242, "300 K": 0.245, "400 K": 0.249, "500 K": 0.251, "600 K": 0.252}, "vibrational_entropy_at_300_k_j_per_k_and_mole_of_atoms": 46.2, "zero_point_energy_mev_per_atom": 21.8}, "vibrations": {"method": "Our sums over the same harmonic r²SCAN+rVV10 modes and Allen–Feldman diffusivities of our DFT code, with the cells pooled. A participation ratio is 1 where all atoms share a mode's energy equally.", "known_error": "They weren't checked against measurements. In four cells of various glasses, VASP's wavenumbers agreed within about 5 cm⁻¹ (root mean square). So small a cell describes the lowest band poorly, and overstates a localised mode's participation ratio.", "columns": ["per cent of the modes", "their mean diffusivity in mm²/s", "per cent of the conductivity at 300 K", "their mean participation ratio at Γ", "per cent of the infrared intensity at Γ, by the Born charges of cells 4 and 5"], "by_wavenumber_per_cm": {"0 to 20": [3.8, 0.433, 16.4, 0.42, 0.6], "20 to 40": [11.8, 0.25, 29.2, 0.46, 3.3], "40 to 60": [13.3, 0.17, 22.4, 0.44, 5.2], "60 to 80": [13.0, 0.12, 15.3, 0.42, 6.3], "80 to 100": [10.9, 0.079, 8.4, 0.34, 8.2], "100 to 120": [6.0, 0.038, 2.2, 0.2, 6.7], "120 to 140": [4.3, 0.021, 0.9, 0.11, 8.5], "140 to 160": [4.1, 0.015, 0.6, 0.08, 8.0], "160 to 180": [6.4, 0.021, 1.3, 0.11, 11.7], "180 to 200": [7.1, 0.022, 1.4, 0.1, 11.0], "200 to 220": [6.6, 0.016, 0.9, 0.09, 13.1], "220 to 240": [4.9, 0.009, 0.4, 0.08, 7.5], "240 to 260": [5.7, 0.01, 0.5, 0.08, 6.1], "260 to 280": [2.0, 0.004, 0.1, 0.05, 3.7], "280 to 300": [0.1, 0.0, 0.0, 0.02, 0.2]}}, "notes_on_the_results": {"remarks": ["One melt gave no relaxation. The relaxation stalled."]}, "run_times": ["r²SCAN+rVV10 relaxation, perturbation theory and Allen–Feldman sums in our DFT code, 3 runs (100 atoms): 776 to 1,278 s each on 16 vCPUs (AMD EPYC).", "r²SCAN+rVV10 relaxation, perturbation theory with a field and Allen–Feldman sums in our DFT code, 2 runs (100 atoms): 3,142 to 3,209 s each on 16 vCPUs (AMD EPYC)."]}